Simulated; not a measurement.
{"formula": "LiTaO3", "space_group": "R3c", "property": "a dopant's or impurity's charge states, levels and formation energy", "of": {"defect": "Mn on Ta's site"}, "series": ["Guests on Ta's site in LiTaO3 (R3c)", "Mn on Ta's site in different crystals"], "results": {"r²SCAN": {"method": {"name": "r²SCAN supercell at one k-point, searched from several starting structures in PBEsol, corrected for its size, and set against HSE06's band edges, with the energies of the states that are stable or nearly so from a larger supercell of 190 atoms", "program": "VASP 6.6.1 for the supercells and the alignment of the band edges, and our DFT code for the host's permittivities, gap in HSE06 and competing phases, with our own scripts for the search, the relaxations and the size correction", "known_error": "As it's run here, against 45 measured levels of 3d metals on a site (19 in Si or Ge), this method was 0.21 eV off on average, or 17% of the gap (101% at worst), and mostly too high, where guessing mid-gap is 24% off. Any that it didn't find in the gap (8) count as at its edge. That missed our pass mark, since it often mistook the change from one guest to another. As it's run here, 30 levels of 3d metals were 0.19 eV from measured ones on average, or 22% of their mean depth, and mostly too high. Any that it didn't find in the gap (1) count as at its edge. The tests of the method as it's run here weren't blind: the calculation, and our rules for which values count, were refined after results on those cases had been seen, though nothing was fitted to them. With earlier builds and no larger supercell, a blind test passed our mark on 28 levels of Ti to Cu, nearly all in tetrahedral semiconductors, whose depths were 0.18 eV from measured ones on average (21% of the mean depth), though both in gaps of over 3.5 eV were 0.8 eV too high. Formation energies were checked only for 8 interstitial 3d metals in Si, and were 0.43 eV (16%) from measured ones on average, and mostly too low.", "formation_energies": "They are VASP's, all lowered by 0.02 eV, which is our DFT code's difference from it on single points at a charge of −1, each with its own elements. That is because VASP's PAW files here are lighter. At a charge of −3 the shifted energy still lies about 0.10 eV below our DFT code's."}, "values": {"host_band_gap_in_HSE06_eV": 5.44, "stable_charges": [2, 1, 0, -1, -2, -3], "transition_levels": [{"charges": "+2/+1", "above_valence_band_eV": 0.95, "below_conduction_band_eV": 4.48}, {"charges": "+1/0", "above_valence_band_eV": 1.15, "below_conduction_band_eV": 4.29}, {"charges": "0/-1", "above_valence_band_eV": 1.28, "below_conduction_band_eV": 4.16}, {"charges": "-1/-2", "above_valence_band_eV": 3.39, "below_conduction_band_eV": 2.05}, {"charges": "-2/-3", "above_valence_band_eV": 3.8, "below_conduction_band_eV": 1.64}], "formation_energy_with_fermi_level_at_valence_band_top_eV": {"+2": 0.37, "+1": 1.32, "0": 2.47, "-1": 3.75, "-2": 7.14, "-3": 10.95, "-4": 16.48}, "formation_energy_with_fermi_level_in_mid_gap_eV": 1.04, "growth_for_these_energies": {"favours_the_defect": "most", "chemical_potentials_from_elements_at_0_K_eV": {"Mn": -4.14, "Ta": -8.3}, "in_equilibrium_with": ["O₂ gas at 1000 K and 1 bar", "solid Li₄Mn₅O₁₂ from the Materials Project", "solid Li₂MnO₃ from the Materials Project"]}, "unpaired_electrons": {"+2": 0, "+1": null, "0": null, "-1": 3, "-2": 4, "-3": 5}}, "bader_charges": {"method": "Bader's partition of r²SCAN's density in our DFT code, on VASP's structures and spins, in units of e. They are usually much smaller than formal charges.", "by_the_cell's_charge": {"+2": {"guest": 2.16, "atom_that_it_replaces": 3.05, "nearest_neighbours": [{"element": "O", "count": 4, "mean_charge": -0.89, "in_the_perfect_crystal": -1.32}]}, "+1": {"guest": 2.12, "atom_that_it_replaces": 3.05, "nearest_neighbours": [{"element": "O", "count": 6, "mean_charge": -1.08, "in_the_perfect_crystal": -1.32}]}, "0": {"guest": 2.09, "atom_that_it_replaces": 3.05, "nearest_neighbours": [{"element": "O", "count": 6, "mean_charge": -1.17, "in_the_perfect_crystal": -1.32}]}, "−1": {"guest": 2.04, "atom_that_it_replaces": 3.05, "nearest_neighbours": [{"element": "O", "count": 6, "mean_charge": -1.25, "in_the_perfect_crystal": -1.32}]}, "−2": {"guest": 1.87, "atom_that_it_replaces": 3.05, "nearest_neighbours": [{"element": "O", "count": 6, "mean_charge": -1.29, "in_the_perfect_crystal": -1.32}]}, "−3": {"guest": 1.59, "atom_that_it_replaces": 3.05, "nearest_neighbours": [{"element": "O", "count": 6, "mean_charge": -1.32, "in_the_perfect_crystal": -1.32}]}}}, "second_code": {"method": "Our DFT code repeated the stable states in r²SCAN as single points on VASP's structures and spins, with its own PAW files and its own energies of the elements. It then searched each for a lower electronic state, with the spin free and the atoms held. The structures, the band edges, any change in a larger supercell and any hydrogen-like estimate are taken from the first calculation, so those aren't checked.", "levels_above_valence_band": {"(+2/+1)": {"VASP_eV": 0.95, "dft_eV": 0.98, "difference_as_percent_of_the_gap": 0.6}, "(+1/0)": {"VASP_eV": 1.15, "dft_eV": 1.18, "difference_as_percent_of_the_gap": 0.6}, "(0/−1)": {"VASP_eV": 1.28, "dft_eV": 1.3, "difference_as_percent_of_the_gap": 0.4}, "(−1/−2)": {"VASP_eV": 3.39, "dft_eV": 3.44, "difference_as_percent_of_the_gap": 0.8}, "(−2/−3)": {"VASP_eV": 3.8, "dft_eV": 3.86, "difference_as_percent_of_the_gap": 1.1}}, "formation_energy_from_the_elements_in_mid_gap": {"VASP_eV": 5.21, "dft_eV": 5.19, "difference_as_percent": -0.3}, "search_by_charge": {"+2": "It found no state more than 0.05 eV lower.", "+1": "It found no state more than 0.05 eV lower.", "0": "It found no state more than 0.05 eV lower.", "−1": "It found no state more than 0.05 eV lower.", "−2": "It found no state more than 0.05 eV lower.", "−3": "It found no state more than 0.05 eV lower."}}, "g0w0": {"method": "Our DFT code ran G₀W₀ from r²SCAN, without spin–orbit coupling, on the host's own cell, with a k-mesh of 3×3×3, and on the defect's closed shells, with the supercell's 80 sites and one k-point. A closed shell's quasiparticle gives the level with the atoms held, and our own code corrects that for the cell's size, taking its charge as a point. VASP's energy of the relaxation that follows is added where an electron leaves, and subtracted where one arrives. A level that takes several electrons at once is the mean of its steps. These levels weren't converged in the cell's size or checked against measurements, and a d or f level can depend strongly on the functional from which G₀W₀ starts.", "host's_gap_eV": 5.8, "levels": {"(+2/+1)": {"r²SCAN's_level_as_percent_of_HSE06's_gap": 18, "doubt": "Our DFT code warned of this quasiparticle, or it mixes several of r²SCAN's orbitals.", "G₀W₀'s_level_above_its_valence_band_eV": 0.99, "as_percent_of_its_gap": 17, "steps": [{"from_charge": 2, "to_charge": 1, "G₀W₀'s_level_with_the_atoms_held_eV": 1.64, "r²SCAN's_relaxation_energy_eV": 0.65}]}}}}, "HSE06": {"method": {"name": "HSE06 supercell at one k-point, with the atoms relaxed from where r²SCAN left them after a search in PBEsol, and also from where the other hybrid did, and corrected for its size, with r²SCAN's changes of energy in a larger supercell of 190 atoms", "program": "Our DFT code, after the semilocal runs in VASP 6.6.1, with our own scripts for the search, the relaxations and the size correction", "known_error": "As it's run here, against 45 measured levels of 3d metals on a site (19 in Si or Ge), this method was 0.18 eV off on average, or 16% of the gap (101% at worst), where guessing mid-gap is 24% off. Any that it didn't find in the gap (7) count as at its edge. That missed our pass mark, since it often mistook the change from one guest to another. As it's run here, 30 levels of 3d metals were 0.18 eV from measured ones on average, or 21% of their mean depth. Any that it didn't find in the gap (5) count as at its edge. The tests of the method as it's run here weren't blind: the calculation, and our rules for which values count, were refined after results on those cases had been seen, though nothing was fitted to them."}, "values": {"host_band_gap_eV": 5.43, "stable_charges": [2, 1, 0, -1, -2, -3], "further_charges_may_be_stable": true, "transition_levels": [{"charges": "+2/+1", "above_valence_band_eV": 1.04, "below_conduction_band_eV": 4.39}, {"charges": "+1/0", "above_valence_band_eV": 1.1, "below_conduction_band_eV": 4.32}, {"charges": "0/-1", "above_valence_band_eV": 1.2, "below_conduction_band_eV": 4.23}, {"charges": "-1/-2", "above_valence_band_eV": 2.87, "below_conduction_band_eV": 2.55}, {"charges": "-2/-3", "above_valence_band_eV": 3.53, "below_conduction_band_eV": 1.9}], "capture_of_a_carrier": {"charge_before": -2, "captures": "hole", "zero_phonon_line_eV": 2.87, "relaxation_energy_eV": 1.26, "mean_phonon_energy_meV": 78, "huang_rhys_factor": 16.1, "classical_barrier_to_nonradiative_capture_eV": 0.52, "emission_peak_if_radiative_eV": 1.61, "emission_width_at_300_K_eV": 0.78}}}, "DD-RSH-CAM": {"method": {"name": "DD-RSH-CAM supercell at one k-point, with the atoms relaxed from where r²SCAN left them after a search in PBEsol, and corrected for its size, with r²SCAN's changes of energy in a larger supercell of 190 atoms", "program": "Our DFT code, after the semilocal runs in VASP 6.6.1, with our own scripts for the search, the relaxations and the size correction", "known_error": "As it's run here, against 42 measured levels of 3d metals on a site (19 in Si or Ge), this method was 0.23 eV off on average, or 19% of the gap (89% at worst), where guessing mid-gap is 24% off. Any that it didn't find in the gap (7) count as at its edge. That missed our pass mark, since it often mistook the change from one guest to another. It gave no value for 3 more. As it's run here, 27 levels of 3d metals were 0.44 eV from measured ones on average, or 51% of their mean depth. We count that as a miss. Any that it didn't find in the gap (7) count as at its edge. It gave no value for 3 more, which may be the harder ones. The tests of the method as it's run here weren't blind: the calculation, and our rules for which values count, were refined after results on those cases had been seen, though nothing was fitted to them."}, "values": {"stable_charges": null, "transition_levels": null}}}, "formation_energy_from_the_elements_in_mid_gap": {"about": "The guest comes from its element at 0 K, and any atom that it replaces returns to its own, so no compound limits their chemical potentials. The Fermi level is in the middle of HSE06's gap, and each method has its own lowest charge there. The elements have r²SCAN's structures and magnetic orders in each method, but for weak moments and moves worth under 0.05 eV, and any change that r²SCAN found in a larger supercell is added in each. Unless it's noted otherwise, the r²SCAN and rev-vdW-DF2 values are VASP's, shifted by our DFT code's difference from it on single points in r²SCAN. The HSE06 value comes from the same code and supercells as its levels, with no dispersion forces. The rev-vdW-DF2 value comes from single points in VASP on r²SCAN's structures and spins, at each charge within 0.5 eV of the lowest in r²SCAN. HSE06's and rev-vdW-DF2's formation energies haven't been checked against measurements. HSE06's value rests on elemental Mn and Ta, and a hybrid is poorly suited to a magnetic metal.", "r²SCAN": {"program": "VASP, shifted towards our DFT code", "charge": -1, "energy_eV": 5.19}, "HSE06": {"program": "our DFT code", "charge": -1, "energy_eV": 5.55, "by_charge_with_fermi_level_at_valence_band_top_eV": {"+2": 4.92, "+1": 5.96, "0": 7.07, "−1": 8.27, "−2": 11.14, "−3": 14.67}}, "rev-vdW-DF2": {"program": "VASP, shifted towards our DFT code", "charge": -1, "energy_eV": 5.16}, "agreement": {"on_the_sign": "they agree", "spread_eV": 0.39, "spread_as_percent_of_the_mean_size": 7}}, "explaining_quantities": {"about": "These are for the first supercell, and the charges that came out stable, except those whose energy is only an estimate. Each functional relaxes from the last one's structure, and stops once it's predicted to gain under 8 meV more (16 in r²SCAN, after its first step), so distances may be a few hundredths of an Å off its own minimum, or still the last one's. One k-point can split bonds that should be equal, by as much as 6% for a soft centre in a narrow gap, and so a splitting of that size doesn't show a real distortion. A guest's move off its site may be false too. Orbitals are Kohn–Sham ones at the supercell's one k-point, which misses the band edges, and count from that functional's own valence-band top with no correction for the cell's charge, so they aren't transition levels. The nearest atoms needn't all be bonded.", "host_band_edges_on_r²SCAN's_structure_with_the_mean_potentials_aligned": {"r²SCAN": {"valence_band_top_eV": 0.0, "conduction_band_bottom_eV": 4.33}, "HSE06": {"valence_band_top_eV": -0.72, "conduction_band_bottom_eV": 4.71}}, "host_static_permittivity_in_r²SCAN_principal_values": [34.2, 39.5, 39.5], "r²SCAN": {"moments_and_shares": "within VASP's atomic spheres", "nearest_atoms_of_the_replaced_atom_Å": {"O": [1.92, 1.92, 1.92, 2.06, 2.07, 2.07]}, "by_charge": {"+2": {"nearest_atoms_Å": {"O": [1.66, 1.66, 1.66, 1.99, 2.03, 2.04]}, "guest_off_its_site_Å": 0.07, "largest_move_of_a_host_atom_Å": 0.25, "the_cell's_moment_μB": 0, "highest_filled_orbital": {"eV": -0.01, "percent_on_the_guest": 1}, "lowest_empty_orbital": {"eV": 0.67, "percent_on_the_guest": 58}}, "+1": {"is_settled": false, "nearest_atoms_Å": {"O": [1.7, 1.71, 1.74, 2.0, 2.03, 2.04]}, "guest_off_its_site_Å": 0.07, "largest_move_of_a_host_atom_Å": 0.18, "the_cell's_moment_μB": 1, "moment_on_the_guest_μB": 1.56, "highest_filled_orbital": {"eV": 0.24, "percent_on_the_guest": 37}, "lowest_empty_orbital": {"eV": 0.63, "percent_on_the_guest": 42}}, "0": {"is_settled": false, "no_atom_moved_in_this_functional": true, "nearest_atoms_Å": {"O": [1.77, 1.78, 1.78, 2.01, 2.01, 2.01]}, "guest_off_its_site_Å": 0.06, "largest_move_of_a_host_atom_Å": 0.14, "the_cell's_moment_μB": 2, "moment_on_the_guest_μB": 2.18, "highest_filled_orbital": {"eV": 0.37, "percent_on_the_guest": 34}, "lowest_empty_orbital": {"eV": 0.69, "percent_on_the_guest": 44}}, "-1": {"nearest_atoms_Å": {"O": [1.87, 1.87, 1.87, 1.98, 1.98, 1.98]}, "guest_off_its_site_Å": 0.02, "largest_move_of_a_host_atom_Å": 0.17, "the_cell's_moment_μB": 3, "moment_on_the_guest_μB": 2.79, "highest_filled_orbital": {"eV": 0.38, "percent_on_the_guest": 34}, "lowest_empty_orbital": {"eV": 3.09, "percent_on_the_guest": 57}}, "-2": {"nearest_atoms_Å": {"O": [1.91, 1.92, 2.0, 2.02, 2.07, 2.17]}, "guest_off_its_site_Å": 0.02, "largest_move_of_a_host_atom_Å": 0.18, "the_cell's_moment_μB": 4, "moment_on_the_guest_μB": 3.67, "highest_filled_orbital": {"eV": 2.17, "percent_on_the_guest": 60}, "lowest_empty_orbital": {"eV": 3.11, "percent_on_the_guest": 60}}, "-3": {"nearest_atoms_Å": {"O": [2.05, 2.06, 2.06, 2.17, 2.17, 2.17]}, "guest_off_its_site_Å": 0.01, "largest_move_of_a_host_atom_Å": 0.22, "the_cell's_moment_μB": 5, "moment_on_the_guest_μB": 4.41, "highest_filled_orbital": {"eV": 2.9, "percent_on_the_guest": 68}, "lowest_empty_orbital": {"eV": 4.36, "percent_on_the_guest": 0}}}}, "HSE06": {"moments_and_shares": "Hirshfeld's and Voronoi's, in our DFT code", "nearest_atoms_of_the_replaced_atom_Å": {"O": [1.91, 1.91, 1.91, 2.06, 2.06, 2.07]}, "by_charge": {"+2": {"nearest_atoms_Å": {"O": [1.86, 1.86, 1.91, 1.91, 1.91]}, "guest_off_its_site_Å": 0.23, "largest_move_of_a_host_atom_Å": 0.28, "the_cell's_moment_μB": 0, "moment_on_the_guest_μB": 2.69, "highest_filled_orbital": {"eV": -0.03, "percent_on_the_guest": 0}, "lowest_empty_orbital": {"eV": 2.14, "percent_on_the_guest": 8}}, "+1": {"nearest_atoms_Å": {"O": [1.86, 1.88, 1.91, 1.92, 1.97]}, "guest_off_its_site_Å": 0.2, "largest_move_of_a_host_atom_Å": 0.21, "the_cell's_moment_μB": 1, "moment_on_the_guest_μB": 2.74, "highest_filled_orbital": {"eV": 0.11, "percent_on_the_guest": 7}, "lowest_empty_orbital": {"eV": 2.41, "percent_on_the_guest": 5}}, "0": {"nearest_atoms_Å": {"O": [1.89, 1.89, 1.97, 2.0]}, "guest_off_its_site_Å": 0.13, "largest_move_of_a_host_atom_Å": 0.23, "the_cell's_moment_μB": 2, "moment_on_the_guest_μB": 2.76, "highest_filled_orbital": {"eV": 0.13, "percent_on_the_guest": 0}, "lowest_empty_orbital": {"eV": 2.45, "percent_on_the_guest": 4}}, "-1": {"nearest_atoms_Å": {"O": [1.86, 1.86, 1.86, 1.97, 1.98, 1.98]}, "guest_off_its_site_Å": 0.03, "largest_move_of_a_host_atom_Å": 0.17, "the_cell's_moment_μB": 3, "moment_on_the_guest_μB": 2.81, "highest_filled_orbital": {"eV": 0.13, "percent_on_the_guest": 0}, "lowest_empty_orbital": {"eV": 4.22, "percent_on_the_guest": 51}}, "-2": {"nearest_atoms_Å": {"O": [1.91, 1.92, 2.0, 2.02, 2.09, 2.17]}, "guest_off_its_site_Å": 0.04, "largest_move_of_a_host_atom_Å": 0.18, "the_cell's_moment_μB": 4, "moment_on_the_guest_μB": 3.64, "highest_filled_orbital": {"eV": 1.55, "percent_on_the_guest": 42}, "lowest_empty_orbital": {"eV": 4.56, "percent_on_the_guest": 55}}, "-3": {"nearest_atoms_Å": {"O": [2.07, 2.07, 2.07, 2.19, 2.19, 2.19]}, "guest_off_its_site_Å": 0.01, "largest_move_of_a_host_atom_Å": 0.23, "the_cell's_moment_μB": 5, "moment_on_the_guest_μB": 4.48, "highest_filled_orbital": {"eV": 2.42, "percent_on_the_guest": 58}, "lowest_empty_orbital": {"eV": 5.51, "percent_on_the_guest": 0}}, "-4": {"is_settled": false, "nearest_atoms_Å": {"O": [2.06, 2.07, 2.07, 2.18, 2.19, 2.2]}, "guest_off_its_site_Å": 0.01, "largest_move_of_a_host_atom_Å": 0.23, "the_cell's_moment_μB": 4, "moment_on_the_guest_μB": 4.47, "highest_filled_orbital": {"eV": 4.86, "percent_on_the_guest": 0}, "lowest_empty_orbital": {"eV": 5.56, "percent_on_the_guest": 0}}}}, "DD-RSH-CAM": {"moments_and_shares": "Hirshfeld's and Voronoi's, in our DFT code", "nearest_atoms_of_the_replaced_atom_Å": {"O": [1.9, 1.9, 1.91, 2.06, 2.06, 2.06]}, "by_charge": {"+2": {"is_settled": false, "nearest_atoms_Å": {"O": [1.93, 1.93, 1.94]}, "guest_off_its_site_Å": 0.27, "largest_move_of_a_host_atom_Å": 0.28, "the_cell's_moment_μB": 0, "moment_on_the_guest_μB": 3.0, "highest_filled_orbital": {"eV": -0.02, "percent_on_the_guest": 0}, "lowest_empty_orbital": {"eV": 3.89, "percent_on_the_guest": 4}}, "+1": {"is_settled": false, "nearest_atoms_Å": {"O": [1.86, 1.93, 1.94, 1.95]}, "guest_off_its_site_Å": 0.23, "largest_move_of_a_host_atom_Å": 0.21, "the_cell's_moment_μB": 1, "moment_on_the_guest_μB": 3.0, "highest_filled_orbital": {"eV": 0.05, "percent_on_the_guest": 2}, "lowest_empty_orbital": {"eV": 4.23, "percent_on_the_guest": 3}}, "0": {"is_settled": false, "nearest_atoms_Å": {"O": [1.86, 1.93, 1.95, 1.97]}, "guest_off_its_site_Å": 0.17, "largest_move_of_a_host_atom_Å": 0.21, "the_cell's_moment_μB": 2, "moment_on_the_guest_μB": 3.01, "highest_filled_orbital": {"eV": 0.12, "percent_on_the_guest": 0}, "lowest_empty_orbital": {"eV": 4.45, "percent_on_the_guest": 3}}, "-1": {"is_settled": false, "nearest_atoms_Å": {"O": [1.86, 1.86, 1.97, 1.97, 1.97]}, "guest_off_its_site_Å": 0.04, "largest_move_of_a_host_atom_Å": 0.17, "the_cell's_moment_μB": 3, "moment_on_the_guest_μB": 3.02, "highest_filled_orbital": {"eV": 0.12, "percent_on_the_guest": 0}, "lowest_empty_orbital": {"eV": 5.3, "percent_on_the_guest": 50}}, "-2": {"is_settled": false, "nearest_atoms_Å": {"O": [1.91, 1.92, 2.0, 2.01, 2.09, 2.16]}, "guest_off_its_site_Å": 0.05, "largest_move_of_a_host_atom_Å": 0.19, "the_cell's_moment_μB": 4, "moment_on_the_guest_μB": 3.73, "highest_filled_orbital": {"eV": 0.8, "percent_on_the_guest": 23}, "lowest_empty_orbital": {"eV": 6.04, "percent_on_the_guest": 54}}, "-3": {"is_settled": false, "nearest_atoms_Å": {"O": [2.08, 2.08, 2.08, 2.19, 2.19, 2.19]}, "guest_off_its_site_Å": 0.0, "largest_move_of_a_host_atom_Å": 0.23, "the_cell's_moment_μB": 5, "moment_on_the_guest_μB": 4.57, "highest_filled_orbital": {"eV": 1.68, "percent_on_the_guest": 44}, "lowest_empty_orbital": {"eV": 6.62, "percent_on_the_guest": 0}}, "-4": {"is_settled": false, "nearest_atoms_Å": {"O": [2.07, 2.08, 2.08, 2.18, 2.19, 2.19]}, "guest_off_its_site_Å": 0.0, "largest_move_of_a_host_atom_Å": 0.24, "the_cell's_moment_μB": 4, "moment_on_the_guest_μB": 4.57, "highest_filled_orbital": {"eV": 5.37, "percent_on_the_guest": 0}, "lowest_empty_orbital": {"eV": 6.68, "percent_on_the_guest": 0}}}}}, "structure": {"host": {"relaxed_in": "r²SCAN", "relaxed_by": "our DFT code", "cell": {"a": 5.137, "c": 13.801}, "sites": [["Li", "6a", 0, 0, 0], ["Ta", "6a", 0, 0, 0.2171], ["O", "18b", 0.0471, 0.3436, 0.286]], "starting_structure": "a measured one from the Crystallography Open Database"}, "defect_in_r²SCAN": {"supercell_vectors_Å": [[5.137, -8.898, 0.0], [-5.137, -8.898, 0.0], [-5.137, -2.966, -9.201]], "the_16_nearest_atoms_from_the_guest_by_charge_Å": {"+2": [["O", -0.6, 1.35, 0.75], ["O", -0.87, -1.17, 0.8], ["O", 1.46, -0.14, 0.78], ["O", 0.57, -1.35, -1.35], ["O", -1.5, 0.21, -1.35], ["O", 0.91, 1.22, -1.36], ["Li", 0.0, 0.03, -2.98], ["Li", 2.55, -1.49, -0.81], ["Li", -2.6, -1.43, -0.8], ["Li", 0.03, 2.99, -0.81], ["Li", 0.06, -3.01, 1.57], ["Li", 2.59, 1.58, 1.58], ["Li", -2.66, 1.49, 1.58], ["O", 1.95, -2.85, 0.86], ["O", -3.47, -0.22, 0.87], ["O", 1.52, 3.14, 0.87]], "+1, not settled": [["O", 1.47, -0.16, 0.83], ["O", -0.92, -1.17, 0.85], ["O", -0.62, 1.4, 0.84], ["O", 0.57, -1.37, -1.34], ["O", -1.51, 0.22, -1.34], ["O", 0.91, 1.24, -1.34], ["Li", -0.01, 0.03, -2.9], ["Li", 2.51, -1.46, -0.78], ["Li", -2.57, -1.42, -0.78], ["Li", 0.01, 2.96, -0.77], ["Li", 0.03, -2.97, 1.56], ["Li", -2.6, 1.48, 1.55], ["Li", 2.56, 1.56, 1.57], ["O", 1.93, -2.87, 0.88], ["O", -3.5, -0.21, 0.89], ["O", 1.54, 3.16, 0.89]], "0, not settled": [["O", 1.52, -0.2, 0.89], ["O", -0.95, -1.21, 0.89], ["O", -0.59, 1.43, 0.89], ["O", 0.57, -1.41, -1.32], ["O", 0.93, 1.2, -1.32], ["O", -1.5, 0.21, -1.32], ["Li", 0.0, 0.0, -2.9], ["Li", 0.0, 2.89, -0.73], ["Li", -2.5, -1.44, -0.73], ["Li", 2.5, -1.45, -0.74], ["Li", 0.01, -2.94, 1.52], ["Li", 2.54, 1.49, 1.54], ["Li", -2.56, 1.46, 1.54], ["O", 1.93, -2.93, 0.9], ["O", 1.57, 3.14, 0.91], ["O", -3.51, -0.2, 0.91]], "-1": [["O", -1.0, -1.24, 0.97], ["O", 1.57, -0.24, 0.98], ["O", -0.58, 1.48, 0.98], ["O", 0.58, -1.42, -1.25], ["O", -1.52, 0.22, -1.25], ["O", 0.94, 1.21, -1.25], ["Li", 0.0, 0.01, -2.8], ["Li", -2.47, -1.44, -0.63], ["Li", 2.49, -1.42, -0.63], ["Li", -0.01, 2.87, -0.64], ["Li", 0.0, -2.91, 1.58], ["Li", -2.52, 1.46, 1.59], ["Li", 2.52, 1.46, 1.59], ["O", 1.92, -2.94, 0.99], ["O", 1.58, 3.13, 0.99], ["O", -3.51, -0.19, 1.0]], "-2": [["O", 1.61, -0.24, 0.99], ["O", -1.02, -1.3, 0.98], ["O", -1.53, 0.19, -1.28], ["O", 0.96, 1.25, -1.27], ["O", -0.69, 1.66, 1.02], ["O", 0.7, -1.49, -1.41], ["Li", 0.02, -0.03, -2.78], ["Li", -2.44, -1.46, -0.63], ["Li", -0.02, 2.86, -0.6], ["Li", 2.49, -1.41, -0.64], ["Li", -0.01, -2.91, 1.56], ["Li", 2.51, 1.46, 1.56], ["Li", -2.53, 1.49, 1.59], ["O", 1.9, -2.93, 0.98], ["O", -3.51, -0.18, 1.0], ["O", 1.59, 3.14, 1.0]], "-3": [["O", -0.71, 1.65, 0.98], ["O", 1.79, -0.23, 0.98], ["O", -1.09, -1.45, 0.97], ["O", 0.93, 1.34, -1.43], ["O", -1.63, 0.13, -1.43], ["O", 0.7, -1.49, -1.42], ["Li", -0.01, 0.0, -2.77], ["Li", 2.48, -1.38, -0.64], ["Li", -2.43, -1.46, -0.67], ["Li", -0.04, 2.85, -0.66], ["Li", 0.0, -2.94, 1.53], ["Li", 2.55, 1.46, 1.53], ["Li", -2.54, 1.48, 1.55], ["O", 1.59, 3.11, 0.95], ["O", 1.91, -2.94, 0.95], ["O", -3.5, -0.18, 0.96]]}}}, "notes": {"on all the methods": ["Charges from +2 to −4 were calculated, in a supercell of 80 atoms whose images lie 10.3 Å apart. There, at one mean-value k-point, away from Γ, VASP relaxed 98 defect structures with PBEsol, and then, with r²SCAN, the best at each charge that the defect held. A relaxation stops, often at its first step in the second functional, once it is predicted to gain under 4 meV more in the first or 8 meV in the second (16 after its first step), and that gain is counted. One that runs out of steps may have up to 50 meV left. The size correction (after Kumagai and Oba) uses a static permittivity of 34 to 39 by axis. Of the structures in PBEsol, 36 began from random distortions, at charges of +2, +1, 0, −1, −2, −3 and −4, and twelve of these came to no usable end. Where PBEsol left other forms near the best there, the lowest few were relaxed in r²SCAN too. Last, at +1, 16 in PBEsol began with two of the host's O atoms joined. That stage found no clearly lower state that is counted.", "Every value leaves out spin–orbit coupling, which in r²SCAN narrows the host's gap by 0.12 eV (3%).", "The host was relaxed with its symmetry kept. On a coarser k-mesh that both codes took, VASP's gap with the supercell's PAW files differs from our DFT code's in HSE06 by −0.098 eV (−1.8%), and in DD-RSH-CAM by −0.198 eV (−3.0%). The conduction-band bottom is set by our DFT code's gap, so depths below it from VASP's cells would change by as much against VASP's own.", "DD-RSH-CAM's share of exact exchange comes from the electronic permittivity in r²SCAN, and wasn't made self-consistent. Fitted to the screening in the random-phase approximation on r²SCAN's bands, its inverse range is 1.42 Å⁻¹.", "The search can still miss a lower structure. In 91 settled defects of a random sample, twelve further random starting structures at each charge that they held lowered the least energy at some Fermi level by over 0.1 eV in 11, in r²SCAN's first supercell. The median of those falls was 0.4 eV (17% of the gap), and the largest 1.9 eV. Counting unstable charges too, 27 of 424 states fell by over 0.1 eV. This record's values include no such further random structures.", "To scale any error here, 0.1 eV is 1.8% of this crystal's gap in HSE06. The tests and other runs of ours that the methods' notes cite mostly used earlier builds of the programs."], "on r²SCAN": ["Aligned by the mean electrostatic potential, HSE06's valence-band top lies 0.72 eV below r²SCAN's, and its conduction-band bottom 0.38 eV above r²SCAN's, whose gap is 4.33 eV with the supercell's settings. Unless it is said below, a deep level stays put while those edges move, so its depth changes by that edge's shift.", "With r²SCAN, VASP also relaxed the states that are stable or nearly so in a larger supercell, of 190 atoms whose images lie 13.7 Å apart, and corrected them likewise. That changed their energies by 0.00 eV at +2, 0.00 eV at +1, −0.02 eV at 0, +0.02 eV at −1, +0.05 eV at −2, −0.04 eV at −3 and +0.04 eV at −4. The results include those changes, while the structures and the relaxation that follows a capture are the first cell's. Any other charge takes the change of the nearest one that was repeated. Counting from the valence-band top, the first cell alone gave (+2/+1) at 0.95 eV; (+1/0) at 1.17 eV; (0/−1) at 1.24 eV; (−1/−2) at 3.37 eV; (−2/−3) at 3.89 eV.", "At a charge of +2, it has 6 O at 1.66 to 2.04 Å, where Ta had 6 O at 1.91 to 2.07 Å. At a charge of +1, with one unpaired electron and 72% of the atoms' spin on one Mn, it has 6 O at 1.70 to 2.04 Å, where Ta had 6 O at 1.91 to 2.07 Å. At a charge of 0, with two unpaired electrons and 88% of the atoms' spin on one Mn, it has 6 O at 1.77 to 2.01 Å, where Ta had 6 O at 1.91 to 2.07 Å. At a charge of −1, with three unpaired electrons and 95% of the atoms' spin on one Mn, it has 6 O at 1.87 to 1.98 Å, where Ta had 6 O at 1.91 to 2.07 Å. At a charge of −2, with four unpaired electrons and 93% of the atoms' spin on one Mn, it has 6 O at 1.91 to 2.17 Å, where Ta had 6 O at 1.91 to 2.07 Å.", "Of that relaxation, 0.31 eV is the correction for the cell's size, mostly for the ions' polarisation beyond it. The motion and its forces are only those within the cell. By the forces that set off that motion, the phonons' mean energy is 78 meV, and so the Huang–Rhys factor is 15. That makes the band 0.71 eV wide at half its height in the cold, and 0.74 eV at 300 K. The two states' parabolas cross 1.1 eV up, which is the classical barrier to capture without light. Any error in HSE06's gap passes into these energies. Stiff modes rule the phonons' mean energy, so the Huang–Rhys factor is a lower bound. This isn't the light of a transition within Mn's own d or f shells, which wasn't calculated. The hole is taken from its band's edge, though by this method it first traps itself in this crystal, by 0.79 eV, which would lower the zero-phonon line by as much. In our tests of an earlier version of this method in GaN, emission peaks were 0.15 to 0.9 eV too low, or 4 to 26% of its gap.", "Where Mn has a partly filled d or f shell, its levels are less sure, since r²SCAN misplaces such a shell. The spin isn't settled, since in the first supercell, with three unpaired electrons the charge of +1 lies only about 0.11 eV higher than with one; and with four unpaired electrons the charge of 0 lies only about 0.15 eV higher than with two.", "O₂ is taken as no richer than at 1000 K and 1 bar, and all else is at 0 K. With the Fermi level less than 1.87 eV below the conduction-band bottom its energy is below zero, so it would form until it had pushed the Fermi level back.", "At a charge of −4, where it isn't stable, the last carriers may be the band's own, which only so small a cell holds near the defect. The charges +1 and 0 are stable by 0.10 eV at most, which is within this method's error, so they may not all be stable. Its structure at a charge of −3 isn't described here, and may differ by bonds that are broken or made. In such a compound of Ta, HSE06's gap may be too wide as well as too narrow, and the levels' depths err with it. The edges' error also passes into the formation energies of charged states, and of those with a shallow or localised carrier.", "The chemical potentials rest on energies at 0 K in r²SCAN, by our DFT code, of the elements, the host and any competing phases, each relaxed within its symmetry and searched for lower magnetic states in small cells. Those phases were picked from lists of known and predicted crystals by earlier calculations and learned potentials' estimates, so one may have been missed. Unmeasured cells that seem to be only the host with a little of the guest weren't counted.", "The potentials depend on a compound of which our lists have no measured structure. If it isn't really so stable, the defect would usually cost less.", "Only the nearest neighbours are listed, so longer bonds may be left out."], "on HSE06": ["Our DFT code then relaxed the perfect cell and ten of the defect's structures in HSE06, on the same lattice. The perfect cell's atoms moved by up to 0.02 Å, which gained 0.08 eV, and the defect's structures were given the same moves beforehand. The valence-band top and the gap of 5.43 eV are HSE06's by our DFT code for the crystal's own cell, whose atoms were relaxed likewise, but on a k-mesh and with its symmetry kept. That narrowed the gap by 0.01 eV.", "A carrier is widely spread in the hybrid. Such an electron's level is less sure, and for interstitial 3d metals in Si has come out too shallow. The levels beside a charge of −4 aren't settled.", "A charge of −4 isn't counted, since its last carriers are probably the band's own, which only so small a cell holds near the defect.", "At each structure's end our DFT code searched for a lower electronic state, with the net spin free. The atoms were held in that search, so it can miss a state that is lower only once they have moved. For the states that count it found none more than 0.03 eV lower.", "At a charge of +2 the defect was also relaxed from the structure and spin that it has in DD-RSH-CAM, which gave the state that counts, whose gain on relaxing is from there.", "With r²SCAN, VASP also relaxed the states that are stable or nearly so in a larger supercell, of 190 atoms whose images lie 13.7 Å apart, and corrected them likewise. That changed their energies by 0.00 eV at +2, 0.00 eV at +1, −0.02 eV at 0, +0.02 eV at −1, +0.05 eV at −2, −0.04 eV at −3 and +0.04 eV at −4. HSE06 wasn't run in that cell, and its energies at those charges are given the same changes. Any other charge takes the change of the nearest one that was repeated.", "As the Fermi level rises through the gap, the defect's charge seems to go from +2 to +1, then 0, then −1, then −2, then −3, then −4. (+2/+1) lies 1.04 eV above the valence-band top and 4.39 eV below the conduction-band bottom. (+1/0) lies 1.10 eV above the valence-band top and 4.32 eV below the conduction-band bottom. (0/−1) lies 1.20 eV above the valence-band top and 4.23 eV below the conduction-band bottom. (−1/−2) lies 2.87 eV above the valence-band top and 2.55 eV below the conduction-band bottom. (−2/−3) lies 3.53 eV above the valence-band top and 1.90 eV below the conduction-band bottom. (−3/−4) isn't settled, and came out 5.39 eV above the valence-band top and 0.04 eV below the conduction-band bottom.", "At a charge of −1, with three unpaired electrons and 93% of the atoms' spin on one Mn, it has 6 O at 1.86 to 1.98 Å, where Ta had 6 O at 1.90 to 2.07 Å. At a charge of −2, with four unpaired electrons and 91% of the atoms' spin on one Mn, it has 6 O at 1.91 to 2.17 Å, where Ta had 6 O at 1.90 to 2.07 Å.", "The defect's own relaxation in HSE06 gained 0.04 eV at +2, 0.78 eV at +1, 0.51 eV at 0, 0.01 eV at −1, 0.02 eV at −2, 0.04 eV at −3 and 0.04 eV at −4. At a charge of −4 a carrier has a wide orbital, which in so small a cell gains up to 0.16 eV too much by exchange with itself, so it may be bound that much less.", "At a charge of −2 the defect can capture a hole from the valence-band top, which frees 2.87 eV. The atoms then move, by 1.9 amu^½ Å in mass-weighted distance, and give 1.26 eV to phonons, so the emission peaks at 1.61 eV. Of that relaxation, 0.34 eV is the correction for the cell's size, mostly for the ions' polarisation beyond it. The motion and its forces are only those within the cell. By the forces that set off that motion, the phonons' mean energy is 78 meV, and so the Huang–Rhys factor is 16. That makes the band 0.74 eV wide at half its height in the cold, and 0.78 eV at 300 K. The two states' parabolas cross 0.52 eV up, which is the classical barrier to capture without light. Any error in HSE06's gap passes into these energies. Stiff modes rule the phonons' mean energy, so the Huang–Rhys factor is a lower bound. This isn't the light of a transition within Mn's own d or f shells, which wasn't calculated. This hybrid's light, as it's calculated here, wasn't checked against measurement.", "Where Mn has a partly filled d or f shell, its levels are less sure, since its starting structures and spins come from semilocal functionals, and a hybrid too can misplace such a shell. That near the conduction-band bottom, and at so high a charge, (−3/−4) may not lie in the gap at all, given the error of the correction for the cell's size.", "The charges +1 and 0 are stable by 0.05 eV at most, which is within this method's error, so they may not all be stable. In such a compound of Ta, HSE06's gap may be too wide as well as too narrow, and the levels' depths err with it.", "The search can miss holes that are trapped on separate anions, and the hybrid was given a further start for them only where its notes say so, on one choice of atoms. So a state with several holes may lie lower than any here, by some tenths of an eV or more, which would move or add levels on the valence band's side.", "Only the nearest neighbours are listed, so longer bonds may be left out."], "on DD-RSH-CAM": ["Our DFT code then relaxed the perfect cell and nine of the defect's structures in DD-RSH-CAM, on the same lattice. The perfect cell's atoms moved by up to 0.04 Å, which gained 0.30 eV, and the defect's structures were given the same moves beforehand. The valence-band top and the gap of 6.54 eV are DD-RSH-CAM's by our DFT code for the crystal's own cell, whose atoms were relaxed likewise, but on a k-mesh and with its symmetry kept. That narrowed the gap by 0.01 eV. DD-RSH-CAM's share of exact exchange falls from 100% at short range to 22% at long range, which is the inverse of the crystal's electronic permittivity, and is half way between at 0.3 Å. Where a band edge is made of d levels whose shell isn't full, DD-RSH-CAM's gap can be far too wide: by 1 to 3 eV in the monoxides from MnO to NiO (Liu et al., 2020, J. Phys.: Condens. Matter 32, 015502). In our tests it is 0.7 eV too wide in TiO₂, whose shell is empty, and in LiCoO₂, whose cobalt has no moment, it is 6.5 eV where HSE06 gives 4.2.", "At each structure's end our DFT code searched for a lower electronic state, with the net spin free. The atoms were held in that search, so it can miss a state that is lower only once they have moved. At a charge of +2 the state that counts is that search's, with opposed moments and no net spin, and lies 5.85 eV below the state with no net spin from which the search began, which is part of its gain on relaxing.", "With r²SCAN, VASP also relaxed the states that are stable or nearly so in a larger supercell, of 190 atoms whose images lie 13.7 Å apart, and corrected them likewise. That changed their energies by 0.00 eV at +2, 0.00 eV at +1, −0.02 eV at 0, +0.02 eV at −1, +0.05 eV at −2, −0.04 eV at −3 and +0.04 eV at −4. DD-RSH-CAM wasn't run in that cell, and its energies at those charges are given the same changes. Any other charge takes the change of the nearest one that was repeated.", "Its levels in DD-RSH-CAM aren't settled, since at a charge of −4 a carrier has a wide orbital, which in so small a cell gains up to 0.4 eV too much by exchange with itself.", "That puts (+2/+1) 4.48 eV, (+1/0) 4.29 eV, (0/−1) 4.15 eV, (−1/−2) 2.05 eV and (−2/−3) 1.64 eV below HSE06's conduction-band bottom.", "These further numbers aren't settled. By DD-RSH-CAM's own states, at +2, +1, 0, −1, −2, −3 and −4, (+2/+1) lies 2.07 eV above the valence-band top, (+1/0) lies 2.12 eV above the valence-band top, (0/−1) lies 2.22 eV above the valence-band top, (−1/−2) lies 2.76 eV above the valence-band top, (−2/−3) lies 2.76 eV below the conduction-band bottom and (−3/−4) lies 0.34 eV below the conduction-band bottom. The energy of so spread an electron depends on the cell. At its one k-point, the perfect crystal's lowest empty level lies 0.23 eV above the conduction-band bottom, and the electron gains up to 0.41 eV by exchange with itself."]}, "run_times": ["HSE06 single point, with a search for lower states, in our DFT code, 2 runs (80 atoms): 482 to 1,040 s each on 8 vCPUs (AMD EPYC, Intel Xeon).", "HSE06 relaxation, with a search for lower states, in our DFT code, 11 runs (80 atoms): 239 to 7,968 s each on 8 vCPUs (AMD EPYC, Intel Xeon).", "HSE06 band edges of the host in our DFT code (10 atoms): 16 s on 16 vCPUs (AMD EPYC).", "HSE06 relaxation of the host's own cell in our DFT code (10 atoms): 72 s on 8 vCPUs (Intel Xeon).", "HSE06 band edges of the host in our DFT code (10 atoms): 183 s on 8 vCPUs (Intel Xeon).", "DD-RSH-CAM single point, with a search for lower states, in our DFT code (80 atoms): 613 s on 8 vCPUs (AMD EPYC).", "DD-RSH-CAM relaxation, with a search for lower states, in our DFT code, 10 runs (80 atoms): 610 to 10,185 s each on 8 vCPUs (AMD EPYC, Intel Xeon).", "DD-RSH-CAM band edges of the host in our DFT code (10 atoms): 32 s on 16 vCPUs (AMD EPYC).", "DD-RSH-CAM relaxation of the host's own cell in our DFT code (10 atoms): 115 s on 8 vCPUs (AMD EPYC).", "DD-RSH-CAM band edges of the host in our DFT code (10 atoms): 120 s on 8 vCPUs (AMD EPYC).", "HSE06 single point of a reference in our DFT code, 2 runs (1 to 29 atoms): 27 to 1,838 s each on 8 vCPUs (AMD EPYC).", "r²SCAN single point, with a search for lower states, in our DFT code, 7 runs (80 atoms): 64 to 153 s each on 8 vCPUs (AMD EPYC, Intel Xeon).", "r²SCAN single point of a reference in our DFT code, 2 runs (1 to 29 atoms): 4 to 104 s each on 8 vCPUs (AMD EPYC).", "G₀W₀ of the host in our DFT code (10 atoms): 7 s on 16 vCPUs (AMD EPYC).", "G₀W₀ of a doped supercell in our DFT code (80 atoms): 123 s on 16 vCPUs (AMD EPYC)."]}